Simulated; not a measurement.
{"formula": "SrTi4O8", "space_group": "C2/m", "property": "relaxed structure and formation energy", "method": {"name": "r²SCAN+U (U = 1.4 eV on Ti)", "program": "dft", "known_error": "On oxides and halides with a U in our tests, it missed measured formation enthalpies by 0.03 eV per atom and volumes by 1% on average. Its competing phases and elements may have used any of our builds. Put on one zero, their energies agreed within 0.13 meV per atom in nine of ten, but about one magnetic run in fifty ended in another state."}, "notes": ["A learned potential took the relaxation's first steps, and DFT finished it. No distortion of lower symmetry was looked for, except any that an order of spins or orbitals brings, so the crystal may be unstable against one.", "The hull is built from a list of measured and predicted phases of these elements, in the same method. Most of those were relaxed by a learned potential and then loosely by DFT, which in a few left the potential's cell as it was.", "The energies of the metals with a U, and of O₂, F₂ and Cl₂, each have a shift that is fitted to measured formation enthalpies.", "A label such as Ti1 counts that element's sites, in the structure's order.", "The formation energy is relative to fcc Sr (ferromagnetic in r²SCAN, unlike the real metal; the moments lower that metal by about 8 meV per Sr atom), Ti's fitted energy and O₂'s fitted energy.", "Our list of phases has no other structure of this formula, so none was compared.", "Its gap is called direct or indirect in the zone of the magnetic cell, which is twice as large as the crystal's primitive cell and folds its bands.", "In our tests on six oxides and oxyhalides of Ti or V with one d electron, the gap in r²SCAN with a U was 0.1 to 0.7 eV too narrow in three, but about 0.8 too wide in the three whose measured gaps are only 0.1 to 0.2 eV.", "r²SCAN+U can choose the wrong magnetic order, or give one to a crystal that really has none.", "A U can give moments to a compound with one d electron that really has none, as it does the metal SrVO₃, and VO₂, whose ions really pair.", "With a U, an order of the d orbitals can distort a crystal far more than it really does."], "caution": "Some of these results are doubtful; see the notes after them.", "values": {"formation_energy_eV_per_atom": -3.223, "energy_above_hull_meV_per_atom": 89, "band_gap_eV": 0.69, "gap_is_direct": false, "least_direct_gap_eV": 0.91, "density_g_per_cm3": 3.64, "volume_Å3_per_atom": 14.29, "magnetic_order": "antiferromagnetic", "kind_of_order_is_decided_in_this_method": false, "net_moment_μB_per_formula_unit": 0.0, "dimensions_of_bonding": 3, "is_polar": false, "nearest_neighbours_Å": {"Ti–O": 1.96, "Sr–O": 2.56}, "neighbours": {"Sr": "6 O (4 at 2.56 and 2 at 2.58 Å)", "Ti1": "6 O (2 at 2.00 and 4 at 2.06 Å) [TiO₆ octahedron, angles 81 to 99°]", "Ti2": "6 O (4 at 2.05 and 2 at 2.11 Å) [TiO₆ octahedron, angles 82 to 98°]", "Ti3": "6 O (2 at 1.96, 2 at 1.98 and 2 at 1.99 Å) [TiO₆ octahedron, angles 82 to 98°]", "O1": "3 Ti (2 at 1.98 and 1 at 2.00 Å)", "O2 and O3": "3 Ti at 1.96 to 2.11 Å and 1 Sr at 2.56 to 2.58 Å"}, "shortest_distances_of_other_pairs_Å": {"Ti–Ti": 2.99, "Sr–Ti": 3.42}, "lowest_mixture_of_other_formulas": [{"formula": "Ti3O5", "space_group": "Cmc2_1", "share_of_atoms": 0.615, "formation_energy_eV_per_atom": -3.22, "structure_is_from": "our own calculations"}, {"formula": "SrTiO3", "space_group": "I4/mcm", "share_of_atoms": 0.385, "formation_energy_eV_per_atom": -3.459, "structure_is_from": "the Materials Project"}], "energy_above_that_mixture_meV_per_atom": 89}, "structure": {"cell": {"a": 10.42, "b": 5.98, "c": 6.841, "beta": 119.35}, "sites": [["Sr", "2a", 0, 0, 0], ["Ti", "2c", 0, 0, 0.5], ["Ti", "2d", 0, 0.5, 0.5], ["Ti", "4f", 0.25, 0.25, 0.5], ["O", "4i", 0.2201, 0, 0.6626], ["O", "4i", 0.2681, 0, 0.3236], ["O", "8j", 0.0346, 0.2509, 0.3248]], "relaxed_in": "r²SCAN+U (U = 1.4 eV on Ti)", "before_relaxation": {"source": "a calculated one from the Alexandria database", "space_group": "R-3m", "cell": {"a": 5.94, "c": 18.174}, "sites": [["Sr", "3a", 0, 0, 0], ["Ti", "3b", 0, 0, 0.5], ["Ti", "9d", 0.5, 0, 0.5], ["O", "6c", 0, 0, 0.2221], ["O", "18h", 0.1638, 0.8362, 0.1067]]}}, "notes_on_the_results": {"notes": ["The crystal's relaxation began in space group R-3m with 13 atoms in the primitive cell, and didn't keep that symmetry.", "Through its 6 O, Sr shares edges with 6 Ti, and corners with 6 Ti. Through their 6 O, Ti1 and Ti3 each share edges with 2 Sr and 6 Ti. Through its 6 O, Ti2 shares edges with 6 Ti, and corners with 6 Sr.", "The Ti₃O₅ in the mixture lies 24 meV per atom below a measured form, which is in space group C2/m (COD 2310725).", "The magnetic order is undecided, since the states that were compared may fill their orbitals differently.", "Against the structure on which the magnetic orders were first compared, the lowest one's relaxation strains the crystal by up to 1.6% and shifts atoms by up to 0.10 Å.", "Occupations of the d shells' natural orbitals, out of 1 for each spin, with U = 1.4 eV on Ti: Ti2, majority 0.88, 0.24, 0.23, 0.16, 0.10 and minority 0.22, 0.20, 0.11, 0.09, 0.08; Ti1, majority 0.87, 0.26, 0.23, 0.12, 0.11 and minority 0.24, 0.22, 0.11 × 2, 0.08; Ti3, 0.30, 0.29, 0.19, 0.16 × 2 in both spins.", "The electrons with a U may settle in several states, and this is the lowest that a search found in this cell. The orbitals with a U have less symmetry than the starting structure, and the atoms were free to follow."]}, "run_times": {"relaxation_and_ground_state": ["The learned potential PET-MAD, first guess at the structure, which DFT may not use (13 atoms): 11 s on 4 vCPUs (AMD EPYC).", "r²SCAN+U single point, 17 runs: from 9 s (13 atoms, 100 k-points, light settings) to 27 s (13 atoms, 60 k-points, spin-polarised) on 4 vCPUs (AMD EPYC), summing to 5.1 min.", "r²SCAN+U single point, 5 runs (spin-polarised): from 16 s (26 atoms, 128 k-points) to 32 s (52 atoms, 64 k-points, light settings) on 16 vCPUs (AMD EPYC), summing to 1.9 min.", "r²SCAN+U search for the lowest filling of the orbitals, 3 runs (spin-polarised, light settings): from 23 s (26 atoms, 8 k-points) to 62 s (13 atoms, 16 k-points) on 4 vCPUs (AMD EPYC), summing to 2.4 min.", "r²SCAN+U relaxation, 4 runs (spin-polarised): from 11 s (13 atoms, 100 k-points, 6 steps) to 96 s (13 atoms, 196 k-points, 16 steps) on 16 vCPUs (AMD EPYC), summing to 4.3 min.", "r²SCAN+U single point, 4 runs (spin-polarised, light settings): from 21 s (13 atoms, 100 k-points) to 52 s (26 atoms, 18 k-points) on 4 vCPUs (AMD EPYC), summing to 2.4 min.", "r²SCAN+U single point, 2 runs (26 atoms, spin-polarised, light settings): 24 s (50 k-points) and 47 s (64 k-points) on 16 vCPUs (AMD EPYC).", "r²SCAN+U relaxation, 2 runs (26 atoms, spin-polarised): 3.8 min (128 k-points, 2 steps) and 4.5 min (60 k-points, 7 steps) on 16 vCPUs (AMD EPYC).", "r²SCAN+U single point with band energies, 2 runs (26 atoms, 128 k-points, spin-polarised): 72 s (bands at 51 k-points) and 96 s (bands at 119 k-points) on 16 vCPUs (AMD EPYC).", "Together these used 5.6 vCPU-hours."]}}